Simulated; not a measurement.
{"film": "NbSi2", "face": "NbSi₂(10-12)", "precursor": "Nb(CH3O)5", "co_reactants": ["SiH2I2"], "about": "A calculated cycle of thermal atomic layer deposition (ALD), in growth on one face of the film itself, so it says nothing of nucleation on another material. Its values are calculated, and use a measurement only where they say so. The precursor and the process may never have been tried, and volatility wasn't calculated. * marks an adsorbed species, (g) a gas and (s) a solid. Formulas show which atoms are joined, and no multiple bonds.", "caveat": "In rev-vdW-DF2's tests of this slab with Cl, CO and an adatom, a finer k-mesh than the energies' moved an energy of adsorption by up to 0.006 eV (0.5%), a wider cell (where the site was the same) by 0.01 eV (1.0%), and more held layers by 0.03 eV (2.5%), where the percentages are of those energies' mean size.", "series": ["Thermal ALD on NbSi₂(10-12) with SiH2I2, in which the metal's precursor changes", "Thermal ALD on NbSi₂(10-12) from Nb(CH3O)5, in which the co-reactant changes", "Thermal ALD from Nb(CH3O)5 and SiH2I2, in which the film or its face changes"], "conditions": "Nb(CH3O)5 at 10 Pa for 2 s, then SiH2I2 at 100 Pa for 10 s, each followed by 5 s in vacuum. Single Nb(CH3O)5 units are in equilibrium with larger molecules, which are taken to land as such units with no barrier.", "method": {"slab": "The slab was cut from the crystal at rev-vdW-DF2's lattice (a = 4.810, c = 6.607 Å), and is 7.6 Å thick, with its lowest 52% of atoms held and Si outermost. In rev-vdW-DF2 it had the lowest surface energy, by only 1 to 3%, of 24 endings of 6 low-index faces that aren't polar, each in its smallest cell, at chemical potentials midway between those of the film's equilibria with its two neighbouring solids.", "dft": "Plane-wave PAW DFT in our DFT code. Each adsorbed fragment and each step was calculated alone on a slab about 11 to 14 Å wide. Learned potentials proposed poses and paths, and rev-vdW-DF2 gave the structures and the adsorbates' harmonic vibrations. r²SCAN+rVV10, optB88-vdW and RPBE are single points on those. optB88-vdW is close kin to rev-vdW-DF2, so their agreement shows little. RPBE has no dispersion, and can leave a molecule unbound on those structures, which acts as a false barrier to its landing, so its kinetics means little for bulky precursors.", "network": "The steps were listed by rule: the loss of each ligand, the scissions of small fragments, chosen transfers of H and of ligands, and the ways to volatile products. A step outside that list may be faster. A metal complex or silane that any of our cycles doses is taken only in the pose in which it lands, even where a step makes it on the face. Some have a form that is lower by 0.2 to about 2 eV, so such a step can be far too slow. No step here joins C* to C2*, which can matter. ", "rates": "Harmonic transition-state theory, on the adsorbates' own modes less a saddle's lowest, with those under 50 cm⁻¹ raised to that, and ideal gases with their full entropy. There's no tunnelling, and equivalent paths count once. Diffusion and a molecule's landing in its adsorbed state are assumed to have no barrier. An atom joins or leaves a solid, with no barrier, as a bare adatom. On a flat face a lone one usually lies well above the solid, so the last ligand may leave more easily at a real step or island. A metal atom can also do so with one of the face's O, as at a kink, and in a further run with one halogen. Either can give etching, which may or may not be real. Where DFT's layers of a compound film's own elements, or of Al or Zn, gather into islands, atoms also pass straight between those and the solids, which can speed etching as well as growth, though a step's values are a lone adatom's. Other atoms first have to leave theirs.", "simulation": "Our own mean-field rate equations, with 15 sites a nm² and nothing fitted to measurements, ran from the clean face for up to 100 cycles. Residues can go on building up for thousands, so even a growth that isn't marked as still changing may later fall, or stop. By-products never return, one with a metal, Si or B but no C or H leaves no faster than its vapour pressure in that functional allows (where it isn't also a reactant, and the calculated solids and 100 Pa of O2 can make it up; RPBE's is often many powers of ten above the others', and can give false etching), and the face keeps its structure. In a cycle, residues stay on top and block the face, and a solid that their chemical potentials favour is only noted. The precursor was also run by itself, on the steps that all its cycles on this face share, and once more with its metal's carbides, nitrides, oxides and phosphides free to grow and one atomic layer of the film within reach. Any carbon of its own can also become graphite, with no barrier, in a third such run, and in no other. In those three its own O, and its N except on a nitride, are crowded as its other fragments are. No other solid has a surface of its own, so the model can miss the growth of an oxide that ends a real window. The cycles ended sooner only where they repeated exactly, or were very slow to integrate. Any others are marked as still changing if their deposit varied by over 5% plus 0.005 atoms a nm² in the last 30, unless they swing. A swing's mean can depend on the time steps. The metal and each calculated compound of the film's two elements can grow, with no barrier to nucleation or to mixing, though a bare metal atom reaches a compound only through its pure solid, and one atomic layer of the earlier film can react in each cycle, or in the whole of a reactant's run by itself. Many windows rest on that depth. Si or B that nothing takes up stays adsorbed, so its dose limits itself by assumption. Bare foreign adatoms that are under 1e-20 a site name no solid, unless the face also holds islands of them, or bare carbon chains.", "crowding": "A fragment's binding weakens as in DFT's layers of it, or of one with the same two or more atoms other than H, and steeply beyond the densest, which a small cell can make too sharp for a large ligand. Any other, and NH3, is raised by the layer's spreading pressure times its van der Waals footprint, and if it's volatile by at most its binding. Any attraction in DFT's layers is left out, unless single atoms gather into islands. A gas with a calculated vapour pressure counts as volatile above 1e-4 Pa, a sharp switch that can itself start or stop the growth. Only this cycle's own layers lend their curves, so another cycle on this face may crowd the same fragment differently. A molecule that may lie on top of the layer takes almost no room, so one that evaporates slowly can pile up past a layer. A metal complex's saddle is raised as its reactants are, and any other by the mean of its two sides. There are no hydrogen bonds between unlike species, so NH3 and H2O are hindered too much. In 5678 of our rev-vdW-DF2 calculations of a fragment or a saddle in a layer of another, made after this rule was chosen, the mean rise was 0.52 eV, and 0.80 eV by this rule, whose mean error was 0.50 eV (77% of the rises' mean size). 40% of those layers were of O, CO, Cl or F, and 75% on pure metals. A full layer can jam, since a step's products need their whole size in it, which can give a false lack of growth. Growth can be very sensitive to those sizes: making one residue 7% smaller cut one cycle's a hundredfold, and giving fragments that differ only in H their own sizes, in place of one, moved some onsets by over 200 K, in several functionals alike. The model also assumes that H crowds only H, that bare metal atoms crowd only each other, that a co-reactant's own O, N, halogen, Si, B, Al or Zn species crowd only each other (but for O beside a halide or oxide precursor), and that all the rest crowd each other. In DFT's layers those groups do crowd each other. The assumption stands in for a real layer's defects and for reactions on top of it, so the groups' amounts can add up to more than a real face holds. One further run has a single group."}, "checks_against_measurements": ["This model missed our pass mark against published processes (70% of each outcome right, and temperatures within 50 K, better than guessing their median and 75% in order). So did an earlier version, whose cases guided its changes. It ran at its own doses, on flat faces, and is fitted to no case, but wasn't built blind to any. Growth counted, self-limited or not, at any temperature that the paper tried, unless one foreign solid stayed favoured. The figures are rev-vdW-DF2's. Its new cases are too few for a pass. Of 6 processes that grew the metal, it grew it in 3, but all of those are just old cases with one more dose. In 6 that grew an oxide or a nitride, it grew no metal, but nothing else either. For 7 precursors, its temperatures of decomposition were a mean 219 K from the published ones (42% of the absolute temperature; +162 K with its sign), or 120 K (23%; +40 K) if their carbon can become graphite, against 85 K for guessing their median. Many of the published ones are only upper bounds, and one is disputed. On the old cases, which are no test of the changes, it grew the metal in 19 of the 24 that did (RPBE in 4, and rev-vdW-DF2 in 2 if every adsorbate crowds every other), and wrongly in 3 of the 11 that didn't. It was off by 78 K (16%; +58 K) in 18 lowest reported temperatures of growth, against 47 K for guessing, and by 267 K (50%; +255 K) in 8 of decomposition, or 126 K (24%; +37 K) with graphite, against 86 K. Temperatures outside 50 to 650 °C count as those ends, and without graphite 9 of the 15 precursors didn't decompose below 650 °C. Most of the processes that grew the metal burn the ligands of Ru, Rh or Ir, and none confirms the model's growth from a chloride, or of a silicide or an aluminide.", "Against the tabulated enthalpies of 26 whole reactions of 12 precursors (halides, carbonyls and RuO₄), for each molecule of precursor, the mean absolute error was 1.57 eV (47% of the mean size) in rev-vdW-DF2, 1.59 (47%) in r²SCAN+rVV10, 1.94 (57%) in optB88-vdW and 1.76 (52%) in RPBE. Every one was too far uphill in every method, so the methods' spread doesn't show this error. VASP repeated three of them in all but RPBE, and was a further 0.05 to 0.36 eV uphill (2% to 13% of the error). In rev-vdW-DF2, 93 differences between them of over 0.3 eV (5.1 on average) were 15% off, and 95% had the right sign. So rev-vdW-DF2 missed our pass mark (0.5 eV and 15%). For 3 that burn two precursors' ligands, the mean absolute error was 5.53 eV (8.9% of the mean size) in rev-vdW-DF2, 4.46 (7.1%) in r²SCAN+rVV10, 5.67 (9.1%) in optB88-vdW and 4.88 (7.8%) in RPBE. So rev-vdW-DF2 missed our pass mark (the same).", "Against 15 barriers of small molecules on Ru, Rh, Ir and NiAl, derived from measurements (three are those of functionals that match molecular beams, one of them RPBE), the mean absolute error was 0.41 eV (46% of the mean size) in rev-vdW-DF2, 0.50 (55%) in r²SCAN+rVV10, 0.35 (39%) in optB88-vdW and 0.16 (18%) in RPBE. On average rev-vdW-DF2 put the 7 from the gas 0.56 eV (77%) too low, the 5 splittings on the surface 0.29 eV (31%) too low and the 3 recombinations 0.28 eV (22%) too high. In rev-vdW-DF2, 29 differences between them of over 0.2 eV (0.87 on average) were 58% off, and 86% had the right sign. So rev-vdW-DF2 missed our pass mark (0.2 eV and 25%, with differences under 50% off and 85% right in sign). RPBE met it. Trends between faces are barely tested. No measured case had a halogen, a precursor or a large ligand, or was on Mo or a silicide.", "Against 9 binding energies of H, O and small molecules on Ru, Rh and Ir, derived from measurements, the mean absolute error was 0.33 eV (29% of the mean size) in rev-vdW-DF2, 0.49 (43%) in r²SCAN+rVV10, 0.33 (29%) in optB88-vdW and 0.29 (25%) in RPBE. In rev-vdW-DF2, all of them were too strong. RPBE's error is mostly that of NH₃ and two alkanes, which it binds too weakly or not at all. In rev-vdW-DF2, 7 differences between them of over 0.2 eV (0.61 on average) were 25% off, and 100% had the right sign. So rev-vdW-DF2 missed our pass mark (0.2 eV and 25%, with differences under 50% off and 85% right in sign). Trends between faces are barely tested. No measured case had a halogen, a precursor or a large ligand, or was on Mo or a compound."], "this_network": {"fragments": 68, "steps": {"with a saddle": 97, "with no saddle on their lowest proposed path": 4, "with an estimated top": 3}, "layers": 15}, "how_steps_are_given": "Each functional's list is the reaction energy and the barrier (electronic, in eV), and log10 of the rate constant per second at 200, 300 and 400 °C. All are for the bare face, and count from reactants that lie apart, so crowding changes them. A rate is the constant times each reactant's coverage, and a landing's is for one site at its dose's pressure. The bonds and the prefactor are rev-vdW-DF2's, and the prefactor goes with the electronic barrier at 300 °C. The lists of fastest steps rank only scissions, chosen transfers and desorption, and not additions or most other reverse steps, which may be faster.", "cycle": {"simulation": "rev-vdW-DF2's at 400 °C", "outcome": "no growth of NbSi2, with solid SiO2 favoured", "route": "A closed route for one unit of film, which doesn't run at any useful rate. It's pieced together from the commonest steps in any of that simulation's cycles, with a preference for taking up a co-reactant and for ordinary by-products.", "net": {"reaction": "Nb(CH3O)5(g) + 2 SiH2I2(g) → NbSi2(s) + 5 HCHO(g) + 5/2 H2(g) + 4 HI(g)", "electronic energy, and free energy at 200, 300 and 400 °C with each gas at 1 bar, in eV": {"rev-vdW-DF2": [9.8, 3.39, 2.3, 1.2], "r²SCAN+rVV10": [10.87, 4.46, 3.37, 2.28], "optB88-vdW": [10.41, 4.0, 2.9, 1.81], "RPBE": [8.93, 2.52, 1.43, 0.34]}, "agreement": "The functionals agree on the sign at 300 °C, where they differ by up to 1.94 eV, or 78% of its mean size.", "by_other_methods": {"about": "Enthalpy at 298 K, partly from measurement. The gases and the solid's free atoms are in each method, in Gaussians, with rev-vdW-DF2's vibrations. The atoms condense by their elements' measured enthalpies of sublimation (CRC Handbook, 2000), and a compound forms from its elements in rev-vdW-DF2. It has no spin–orbit coupling, whose lowering of a heavy atom would put deposition further downhill. No rate or simulation uses it. Against the tabulated enthalpies of 12 reductions of gaseous halides and oxides by H₂, the mean absolute error was 0.46 eV (20% of the mean size) in ωB97M-V, 0.55 (23%) in ωB97M(2) and 0.35 (15%) in CCSD(T). So ωB97M-V missed our pass mark (0.5 eV and 15%). On the 26 reactions by which the slabs' methods were checked, the mean absolute error was 0.72 eV (21% of the mean size) in ωB97M-V, 0.85 (25%) in ωB97M(2) and 0.32 (9.4%) in CCSD(T). On the 3 that burn ligands, the mean absolute error was 1.68 eV (2.7% of the mean size) in ωB97M-V, 1.68 (2.7%) in ωB97M(2) and 0.32 (2.1%) in CCSD(T) (on the 1 that gave a value). No scored case had Rh or Ir.", "enthalpy_at_25_°C_eV": {"CCSD(T)": 8.02, "ωB97M-V": 8.1, "ωB97M(2)": 8.39}}}, "doses": [{"dose": "Nb(CH3O)5", "sum": "Nb(CH3O)5(g) + 2 Si* → NbSi2(s) + 5 HCHO(g) + 5/2 H2(g)", "steps": [{"step": "Nb(CH3O)5(g) → Nb(CH3O)5*", "rev-vdW-DF2": [-2.5, 0.0, 3.7, 3.7, 3.6], "r²SCAN+rVV10": [-2.87, 0.0, 3.7, 3.7, 3.6], "optB88-vdW": [-2.5, 0.0, 3.7, 3.7, 3.6], "RPBE": [-0.08, 0.0, -6.1, -6.0, -5.9]}, {"step": "Nb(CH3O)5* → Nb(CH3O)4* + CH3O*", "rev-vdW-DF2": [-0.51, 0.12, 12.1, 12.3, 12.4], "r²SCAN+rVV10": [-0.53, 0.12, 12.1, 12.3, 12.4], "optB88-vdW": [-0.5, 0.11, 12.1, 12.3, 12.5], "RPBE": [-0.76, 0.0, 13.0, 13.1, 13.1], "bonds_at_the_saddle": "Nb–O 2.84 Å", "log10_prefactor": 13.3}, {"step": "Nb(CH3O)4* → Nb(CH3O)3* + CH3O*", "note": "Its lowest proposed path had no saddle. Any further barrier is the height of a pose on that path over the lowest one.", "rev-vdW-DF2": [-0.45, 0.02, 13.0, 13.1, 13.1], "r²SCAN+rVV10": [-0.45, 0.03, 13.0, 13.1, 13.1], "optB88-vdW": [-0.41, 0.02, 13.0, 13.1, 13.1], "RPBE": [-0.51, 0.0, 13.0, 13.1, 13.1], "log10_prefactor": 13.3}, {"step": "Nb(CH3O)3* → Nb(CH3O)2* + CH3O*", "rev-vdW-DF2": [-0.41, 0.28, 10.2, 10.7, 11.0], "r²SCAN+rVV10": [-0.5, 0.02, 12.9, 12.9, 13.0], "optB88-vdW": [-0.39, 0.22, 10.8, 11.2, 11.4], "RPBE": [-0.59, 0.34, 9.4, 10.1, 10.5], "bonds_at_the_saddle": "Nb–O 2.65 Å", "log10_prefactor": 13.1}, {"step": "Nb(CH3O)2* → Nb(CH3O)* + CH3O*", "rev-vdW-DF2": [-0.32, 0.12, 11.5, 11.7, 11.9], "r²SCAN+rVV10": [-0.38, 0.13, 11.4, 11.7, 11.8], "optB88-vdW": [-0.29, 0.11, 11.6, 11.8, 12.0], "RPBE": [-0.33, 0.01, 12.7, 12.7, 12.7], "bonds_at_the_saddle": "Nb–O 2.99 Å", "log10_prefactor": 12.8}, {"step": "Nb(CH3O)* → Nb* + CH3O*", "rev-vdW-DF2": [0.53, 1.21, -1.5, 0.7, 2.3], "r²SCAN+rVV10": [0.28, 1.11, -0.4, 1.7, 3.1], "optB88-vdW": [0.52, 1.19, -1.2, 1.0, 2.5], "RPBE": [0.91, 1.45, -4.0, -1.3, 0.6], "bonds_at_the_saddle": "Nb–O 2.70 Å", "log10_prefactor": 11.4}, {"step": "CH3O* → HCHO* + H*", "times": "5", "rev-vdW-DF2": [0.26, 1.55, -2.7, -0.1, 1.7], "r²SCAN+rVV10": [0.25, 1.51, -2.2, 0.3, 2.1], "optB88-vdW": [0.23, 1.63, -3.5, -0.8, 1.2], "RPBE": [0.51, 1.65, -3.7, -0.9, 1.0], "bonds_at_the_saddle": "C–H 1.65 Å", "log10_prefactor": 13.6}, {"step": "HCHO* → HCHO(g)", "times": "5", "rev-vdW-DF2": [1.91, 1.91, -1.9, 1.5, 3.8], "r²SCAN+rVV10": [2.11, 2.11, -4.0, -0.2, 2.3], "optB88-vdW": [1.98, 1.98, -2.6, 0.9, 3.3], "RPBE": [1.1, 1.1, 6.8, 8.7, 9.9], "log10_prefactor": 18.3}, {"step": "2 H* → H2*", "times": "5/2", "note": "Its top is the highest of several saddles.", "rev-vdW-DF2": [0.68, 1.35, -0.7, 1.9, 3.7], "r²SCAN+rVV10": [0.78, 1.51, -2.5, 0.4, 2.5], "optB88-vdW": [0.68, 1.31, -0.3, 2.2, 4.0], "RPBE": [0.61, 1.27, 0.1, 2.6, 4.3], "bonds_at_the_saddle": "H–H 0.77 Å", "log10_prefactor": 13.7}, {"step": "H2* → H2(g)", "times": "5/2", "rev-vdW-DF2": [0.23, 0.23, 13.0, 13.1, 13.1], "r²SCAN+rVV10": [0.3, 0.3, 12.4, 12.8, 13.1], "optB88-vdW": [0.16, 0.16, 13.0, 13.1, 13.1], "RPBE": [0.02, 0.02, 13.0, 13.1, 13.1], "log10_prefactor": 15.1}, {"step": "Nb* → Nb(s)", "reaction_energy_eV": {"rev-vdW-DF2": -0.3, "r²SCAN+rVV10": 0.05, "optB88-vdW": -0.34, "RPBE": -0.16}}, {"step": "1/2 Nb(s) + Si* → 1/2 NbSi2(s)", "times": "2", "reaction_energy_eV": {"rev-vdW-DF2": -0.68, "r²SCAN+rVV10": -0.78, "optB88-vdW": -0.56, "RPBE": -0.66}}]}, {"dose": "SiH2I2", "sum": "2 SiH2I2(g) → 4 HI(g) + 2 Si*", "steps": [{"step": "SiH2I2(g) → SiH2I2*", "times": "2", "rev-vdW-DF2": [-1.57, 0.0, 4.7, 4.6, 4.6], "r²SCAN+rVV10": [-1.6, 0.0, 4.7, 4.6, 4.6], "optB88-vdW": [-1.5, 0.0, 4.7, 4.6, 4.6], "RPBE": [-0.36, 0.0, 4.0, 3.6, 3.3]}, {"step": "SiH2I2* → SiHI* + H* + I*, with no saddle by assumption", "times": "2", "note": "Many starts of SiH2I2* fell apart as they relaxed on the learned potential PET-MAD, so the simulation lets it split and rejoin with no saddle, beside any path that has one. DFT didn't test that.", "reaction_energy_eV": {"rev-vdW-DF2": -1.01, "r²SCAN+rVV10": -1.11, "optB88-vdW": -0.87, "RPBE": -1.03}}, {"step": "SiHI* → SiI* + H*", "times": "2", "rev-vdW-DF2": [-0.45, 0.02, 13.0, 13.1, 13.1], "r²SCAN+rVV10": [-0.53, 0.03, 13.0, 13.1, 13.1], "optB88-vdW": [-0.45, 0.04, 13.0, 13.0, 13.1], "RPBE": [-0.45, 0.02, 13.0, 13.1, 13.1], "bonds_at_the_saddle": "Si–H 1.94 Å", "log10_prefactor": 13.3}, {"step": "SiI* → Si* + I*", "times": "2", "rev-vdW-DF2": [-0.25, 0.42, 7.8, 8.6, 9.2], "r²SCAN+rVV10": [-0.26, 0.51, 6.9, 7.9, 8.5], "optB88-vdW": [-0.29, 0.44, 7.6, 8.5, 9.0], "RPBE": [-0.15, 0.56, 6.4, 7.4, 8.1], "bonds_at_the_saddle": "Si–I 2.62 Å", "log10_prefactor": 12.3}, {"step": "H* + I* → HI*", "times": "4", "rev-vdW-DF2": [1.76, 1.87, -5.8, -2.4, 0.0], "r²SCAN+rVV10": [1.95, 1.95, -6.8, -3.1, -0.5], "optB88-vdW": [1.74, 1.84, -5.5, -2.2, 0.2], "RPBE": [1.63, 1.8, -5.1, -1.8, 0.5], "bonds_at_the_saddle": "I–H 1.71 Å", "log10_prefactor": 14.0}, {"step": "HI* → HI(g)", "times": "4", "rev-vdW-DF2": [0.38, 0.38, 11.3, 11.9, 12.2], "r²SCAN+rVV10": [0.39, 0.39, 11.2, 11.8, 12.1], "optB88-vdW": [0.38, 0.38, 11.3, 11.9, 12.2], "RPBE": [-0.09, 0.0, 13.0, 13.1, 13.1], "log10_prefactor": 15.2}]}]}, "competing_reactions": {"fastest_steps_of_each_reactant_and_ligand": {"Nb(CH3O)5*": [{"step": "Nb(CH3O)5* → Nb(CH3O)4* + CH3O*", "values": "as above"}, {"step": "Nb(CH3O)5* + H* → Nb(CH3O)4* + CH3OH*", "rev-vdW-DF2": [0.79, 1.4, -0.5, 2.1, 3.9], "r²SCAN+rVV10": [0.89, 1.55, -2.1, 0.7, 2.7], "optB88-vdW": [0.82, 1.43, -0.8, 1.8, 3.6], "RPBE": [0.32, 1.34, 0.1, 2.6, 4.3], "bonds_at_the_saddle": "Nb–O 2.35 Å, O–H 1.26 Å", "log10_prefactor": 14.4}, {"step": "Nb(CH3O)5* → Nb(CH3O)5(g)", "rev-vdW-DF2": [2.5, 2.5, -3.1, 1.4, 4.5], "r²SCAN+rVV10": [2.87, 2.87, -7.0, -1.9, 1.7], "optB88-vdW": [2.5, 2.5, -3.0, 1.4, 4.5], "RPBE": [0.08, 0.08, 13.0, 13.1, 13.1], "log10_prefactor": 23.4}], "SiH2I2*": [{"step": "SiH2I2* → SiHI* + H* + I*, with no saddle by assumption", "values": "as above"}, {"step": "SiH2I2* → SiH2I* + I*", "rev-vdW-DF2": [-0.83, 0.02, 12.3, 12.3, 12.3], "r²SCAN+rVV10": [-0.85, 0.0, 12.4, 12.4, 12.4], "optB88-vdW": [-0.69, 0.02, 12.2, 12.3, 12.3], "RPBE": [-0.81, 0.06, 11.8, 11.9, 12.0], "bonds_at_the_saddle": "I–Si 3.02 Å", "log10_prefactor": 12.4}, {"step": "SiH2I2* → SiHI2* + H*", "note": "Its lowest proposed path had no saddle. Any further barrier is the height of a pose on that path over the lowest one. In DFT further bonds parted beyond its top.", "rev-vdW-DF2": [-0.19, 0.44, 8.7, 9.4, 9.9], "r²SCAN+rVV10": [-0.16, 0.48, 8.4, 9.1, 9.7], "optB88-vdW": [-0.18, 0.52, 7.9, 8.7, 9.3], "RPBE": [-0.23, 0.31, 10.1, 10.6, 10.9], "log10_prefactor": 13.3}, {"step": "SiH2I2* → SiH2I2(g)", "rev-vdW-DF2": [1.57, 1.57, 0.8, 3.5, 5.4], "r²SCAN+rVV10": [1.6, 1.6, 0.4, 3.2, 5.1], "optB88-vdW": [1.5, 1.5, 1.5, 4.1, 5.9], "RPBE": [0.36, 0.36, 13.0, 13.1, 13.1], "log10_prefactor": 17.3}], "CH3O*": [{"step": "CH3O* → CH3* + O*", "rev-vdW-DF2": [-1.26, 1.38, -0.2, 2.3, 4.0], "r²SCAN+rVV10": [-1.35, 1.46, -1.0, 1.6, 3.4], "optB88-vdW": [-1.32, 1.27, 1.1, 3.3, 4.8], "RPBE": [-1.09, 1.47, -1.1, 1.5, 3.3], "bonds_at_the_saddle": "C–O 2.10 Å", "log10_prefactor": 14.4}, {"step": "CH3O* → HCHO* + H*", "values": "as above"}]}, "the_precursor_alone": {"about": "One dose and purge of the precursor on the clean face at 400 °C, in rev-vdW-DF2's simulation.", "gases_given_off_less_taken_up_per_nm2": {"H2(g)": 15, "C2H2(g)": 7.5, "Nb(CH3O)5(g)": -3.2, "HCHO(g)": 0.82, "C2H4(g)": 0.029, "CH3OH(g)": 0.013, "CH4(g)": 0.0072}, "left_on_each_nm2": {"O*": 15, "Si*": 1.5, "SiOCH3*": 0.36}, "one_of_its_routes": "3/7 NbSi2(s) + Nb(CH3O)5(g) → 2/7 Nb5Si3(s) + 5/2 C2H2(g) + 5 H2(g) + 5 O*", "steps": [{"step": "Nb(CH3O)5(g) → Nb(CH3O)5*", "values": "as above"}, {"step": "Nb(CH3O)5* → Nb(CH3O)4* + CH3O*", "values": "as above"}, {"step": "Nb(CH3O)4* → Nb(CH3O)3* + CH3O*", "values": "as above"}, {"step": "Nb(CH3O)3* → Nb(CH3O)2* + CH3O*", "values": "as above"}, {"step": "Nb(CH3O)2* → Nb(CH3O)* + CH3O*", "values": "as above"}, {"step": "Nb(CH3O)* → Nb* + CH3O*", "values": "as above"}, {"step": "CH3O* → CH3* + O*", "times": "5", "values": "as above"}, {"step": "CH3* → CH2* + H*", "times": "5", "rev-vdW-DF2": [0.09, 0.91, 4.4, 5.9, 6.9], "r²SCAN+rVV10": [0.06, 0.94, 4.1, 5.6, 6.7], "optB88-vdW": [0.11, 0.94, 4.1, 5.6, 6.7], "RPBE": [0.25, 0.93, 4.2, 5.7, 6.7], "bonds_at_the_saddle": "C–H 1.76 Å", "log10_prefactor": 13.9}, {"step": "CH2* → CH* + H*", "times": "5", "rev-vdW-DF2": [-0.16, 0.54, 8.4, 9.2, 9.8], "r²SCAN+rVV10": [-0.18, 0.64, 7.4, 8.4, 9.1], "optB88-vdW": [-0.17, 0.58, 8.0, 8.9, 9.5], "RPBE": [-0.1, 0.6, 7.8, 8.7, 9.4], "bonds_at_the_saddle": "C–H 1.62 Å", "log10_prefactor": 14.0}, {"step": "2 CH* → C2H2*", "times": "5/2", "rev-vdW-DF2": [0.37, 1.13, 1.4, 3.5, 5.0], "r²SCAN+rVV10": [0.37, 1.32, -0.6, 1.9, 3.6], "optB88-vdW": [0.4, 1.22, 0.5, 2.7, 4.3], "RPBE": [0.22, 1.16, 1.1, 3.3, 4.8], "bonds_at_the_saddle": "C–C 1.82 Å", "log10_prefactor": 13.4}, {"step": "C2H2* → C2H2(g)", "times": "5/2", "rev-vdW-DF2": [2.67, 2.67, -10.6, -5.8, -2.4], "r²SCAN+rVV10": [2.96, 2.96, -13.6, -8.3, -4.5], "optB88-vdW": [2.61, 2.61, -9.9, -5.2, -1.9], "RPBE": [2.07, 2.07, -4.2, -0.5, 2.1], "log10_prefactor": 17.8}, {"step": "2 H* → H2*", "times": "5", "values": "as above"}, {"step": "H2* → H2(g)", "times": "5", "values": "as above"}, {"step": "Nb* → Nb(s)", "values": "as above"}, {"step": "5/7 NbSi2(s) → 1/7 Nb5Si3(s) + Si*", "times": "2", "reaction_energy_eV": {"rev-vdW-DF2": 0.27, "r²SCAN+rVV10": 0.28, "optB88-vdW": 0.15, "RPBE": 0.23}}, {"step": "1/2 Nb(s) + Si* → 1/2 NbSi2(s)", "times": "2", "values": "as above"}]}, "by_thermodynamics": {"about": "Each reactant's most favourable overall reaction by itself or with the film, whatever its rate, among the calculated solids and this network's gases, by rev-vdW-DF2's free energy at 300 °C.", "Nb(CH3O)5": {"reaction": "13/6 NbSi2(s) + Nb(CH3O)5(g) → 5/2 SiO2(s) + 19/6 NbC(s) + 11/6 SiC(s) + 15/2 H2(g)", "electronic energy, and free energy at 200, 300 and 400 °C with each gas at 1 bar, in eV": {"rev-vdW-DF2": [-8.63, -12.94, -13.51, -14.09], "r²SCAN+rVV10": [-9.37, -13.68, -14.24, -14.82], "optB88-vdW": [-9.57, -13.88, -14.44, -15.02], "RPBE": [-5.64, -9.95, -10.52, -11.1]}, "agreement": "The functionals agree on the sign at 300 °C, where they differ by up to 3.92 eV, or 30% of its mean size."}, "SiH2I2": {"reaction": "SiH2I2(g) → 1/2 Si(s) + 1/2 SiI4(g) + H2(g)", "electronic energy, and free energy at 200, 300 and 400 °C with each gas at 1 bar, in eV": {"rev-vdW-DF2": [-0.11, -0.29, -0.32, -0.35], "r²SCAN+rVV10": [-0.06, -0.24, -0.27, -0.3], "optB88-vdW": [-0.1, -0.27, -0.3, -0.34], "RPBE": [0.06, -0.11, -0.14, -0.17]}, "agreement": "The functionals agree on the sign at 300 °C, where they differ by up to 0.18 eV, or 70% of its mean size."}}, "decomposition_in_the_gas": {"method": "Single points in Gaussian bases in our DFT code, on PBE0-D3(BJ) structures, for the single steps that a search with the learned potential OrbMol-v2 found likeliest. Saddles have transition-state theory's rates, and bonds that break without one a ceiling, from rejoining at every collision. The rates are for 10 Pa of the vapour in 100 Pa of N2, and are forward ones alone, so less is lost where the products rejoin. Surfaces, chains and routes of several steps aren't counted, and can be far faster. Against 5 measured rates of silanes' and aluminium alkyls' eliminations at high pressure, the rates were off by a mean factor of 18.1 in ωB97M-V, 19.8 in PBE0-D3(BJ) and 86.0 in r²SCAN-D4. As free-energy barriers, in ωB97M-V, 8 differences between them of over 0.2 eV (0.68 on average) were 29% off, and 100% had the right sign. So ωB97M-V missed our pass mark (tenfold, with differences under 50% off and 85% right in sign). No transition metal's rate was checked, nor the slowing at low pressure. These rates aren't in the simulation.", "Nb(CH3O)5": {"fastest_at_400_°C": "Nb(CH3O)5 → Nb(CH3O)3(HCHO) + CH3OH", "doubts": ["Some of these results are doubtful; see the notes after them."], "log10 of the calculated channels' forward rate per second at 200, 300 and 400 °C": {"ωB97M-V": [-7.9, -4.1, -1.6], "PBE0-D3(BJ)": [-6.3, -3.0, -0.7], "r²SCAN-D4": [-6.2, -2.9, -0.6], "ωB97M(2)": [-7.8, -3.9, -1.5], "CCSD(T)": [-7.5, -3.8, -1.3]}, "notes_on_the_results": {"doubts": ["The total lacks Nb(CH3O)5 → NbH(CH3O)4 + HCHO, which has no rate but may be faster.", "The splitting of Nb2(CH3O)10 isn't counted as decomposition. In ωB97M-V, 0.433% of the formula units in 10 Pa are single Nb(CH3O)5 at 100 °C, and 100% at 400 °C. The total lacks their reactions with each other, and the oligomers' own channels."]}}, "SiH2I2": {"fastest_at_400_°C": "SiH2I2 → SiHI + HI", "log10 of the calculated channels' forward rate per second at 200, 300 and 400 °C": {"ωB97M-V": [-13.2, -8.7, -5.7], "PBE0-D3(BJ)": [-14.2, -9.5, -6.2], "r²SCAN-D4": [-14.1, -9.3, -6.1], "ωB97M(2)": [-13.8, -9.3, -6.1], "CCSD(T)": [-13.5, -9.0, -5.8]}}}}, "simulated_growth": {"about": "Simulated every 25 °C. Growth is the metal's atoms a nm² in the last cycle, and counts from 0.15. It's unlimited, as in chemical vapour deposition, if it's over 30 or if a dose of the precursor by itself still deposits over a quarter as much after 200 to 1,900 s of it, on the shared steps, which lack any traps or routes that this cycle's add. That deposit may then still be changing, by tenfold or more. What one reactant deposits otherwise is named at about that share, and etching is a net loss of the metal. Such rates assume an endless supply of gas. Self-limited growth needn't be saturated, since the cycle may clear the residues that stop a reactant by itself. A window is where growth is self-limited, the metal's share of the deposit is within 9 at.% of the film's, the precursor doesn't go on depositing with its residues, and no foreign solid is named. One is named only if it's favoured at the end of every dose (in unlimited growth, of the precursor's), among the elements and the incomplete set of compounds, nearly all binary, that were calculated. The face also has to hold over one atom a nm² of each of its foreign elements, even if only in whole ligands, so a solid may be favoured within a window too. Of several, the one that gains most for each of its atoms is named, though another may be more stable. All four functionals put every checked deposition from a halide, a carbonyl or RuO4 too far uphill, by about half of its enthalpy's mean size, so a lack of growth, or etching, may be false even where they agree.", "doubt": "The precursor's carbon has no sink in the model's main runs, so any that stays shuts the face, and limits the growth by assumption. A lack of deposition by the precursor alone, or a window's upper end, is therefore no sign that it's stable. In the other limit, if its carbon can also become graphite with no barrier, which may be too easy, the precursor alone still stops up to 650 °C in rev-vdW-DF2. Other residues, or fragments that don't reach bare C, can still shut the face, so that is no sign of stability either. Near or below the simulated amounts of O* and Si*, DFT's layers rebuild the face or react, so their saturation is unsure, and a real face may go on reacting.", "rev-vdW-DF2": {"outcomes": {"50 °C": "no growth of NbSi2, with solid SiO2 favoured", "75 °C": "no growth of NbSi2, with solid SiC favoured", "100 to 650 °C": "no growth of NbSi2, with solid SiO2 favoured"}, "°C": [100, 150, 200, 250, 300, 350, 400], "Nb in a cycle": [0, 0.0096, 0.015, 0, 0, 0, 0], "Si in a cycle": [0, 0.019, 0.029, 0.0061, 0, 0, 0], "Nb from the precursor alone, with no sink for its carbon": [0, 0.012, 0, 0, 0, 0, 0], "Nb from the precursor alone, if its residues can form solids, and its carbon graphite, with no barrier": [0, 0.012, 0.025, 0, 0, 0, 0], "still_changing_in_the_last_cycle": "175 to 225 and 625 to 650 °C", "C left in broken ligands by its first dose": [4.3, 5.1, 6.6, 9.7, 6.4, 3.1, 0.36], "at_400_°C_where_the_cycles_give_no_growth": {"left_on_each_nm2": {"O*": 15, "Si*": 10, "SiI*": 0.51}, "most_limiting_step": "2 OH* → H2O* + O*, in the dose and purge of SiH2I2. Its barrier on the bare face is 0.70 eV. Made ten times faster both ways, it raises the growth a few cycles later from 8.7e-05 to 0.0002, the most of 46 tried that pile up no residue. Over the last 20 of 200 more cycles the mean growth is 0.0021 with that haste, and 0.0002 without."}}, "r²SCAN+rVV10": {"outcomes": {"50 °C": "no growth of NbSi2, with solid SiO2 favoured", "75 to 100 °C": "no growth of NbSi2, with solid SiC favoured", "125 °C": "no growth of NbSi2, with solid SiO2 favoured", "150 to 175 °C": "no growth of NbSi2, with solid SiC favoured", "200 to 650 °C": "no growth of NbSi2, with solid SiO2 favoured"}, "°C": [100, 150, 200, 250, 300, 350, 400], "Nb in a cycle": [0.005, 0, 0.032, 0, 0, 0, 0], "Si in a cycle": [0.01, 0, 0.063, 0, 0, 0, 0], "Nb from the precursor alone, with no sink for its carbon": [0, 0.012, 0, 0.028, 0, 0, 0], "Nb from the precursor alone, if its residues can form solids, and its carbon graphite, with no barrier": [0, 0.012, 0.0058, 0.032, 0.12, 0, 0], "still_changing_in_the_last_cycle": "225 °C", "C left in broken ligands by its first dose": [0.022, 1.0, 6.4, 8.7, 7.1, 3.6, 2.8], "at_400_°C_where_the_cycles_give_no_growth": {"left_on_each_nm2": {"O*": 16, "SiI*": 3.9, "Si*": 2.1, "I*": 0.5}}}, "optB88-vdW": {"outcomes": {"50 to 150 °C": "no growth of NbSi2, with solid SiC favoured", "175 to 650 °C": "no growth of NbSi2, with solid SiO2 favoured"}, "°C": [100, 150, 200, 250, 300, 350, 400], "Nb in a cycle": [0, 0.0099, 0, 0, 0, 0, 0], "Si in a cycle": [0, 0.02, 0, 0, 0, 0, 0], "Nb from the precursor alone, with no sink for its carbon": [0, 0.019, 0.021, 0, 0, 0, 0], "Nb from the precursor alone, if its residues can form solids, and its carbon graphite, with no barrier": [0, 0.021, 0.014, 0, 0, 0, 0], "still_changing_in_the_last_cycle": "150 to 175 and 650 °C", "C left in broken ligands by its first dose": [4.8, 5.4, 8.6, 7.8, 4.0, 1.3, 0], "at_400_°C_where_the_cycles_give_no_growth": {"left_on_each_nm2": {"O*": 16, "Si*": 6.4, "SiI*": 0.58, "I*": 0.26}, "most_limiting_step": "SiI2* → SiI2(g), in the dose and purge of SiH2I2. Its barrier on the bare face is 2.29 eV. Made ten times faster both ways, it raises the growth a few cycles later from 5e-05 to 0.00036, the most of 41 tried that pile up no residue. Over the last 20 of 200 more cycles the mean growth is 0.00046 with that haste, and 5e-05 without."}}, "RPBE": {"outcomes": {"50 to 650 °C": "no growth of NbSi2"}, "°C": [100, 150, 200, 250, 300, 350, 400], "Nb in a cycle": [0, 0, -0.024, -0.013, 0, 0, 0], "Si in a cycle": [0, 0, -0.048, -0.025, 0, 0, 0], "Nb from the precursor alone, with no sink for its carbon": [0, 0, 0, 0, 0, 0, 0], "Nb from the precursor alone, if its residues can form solids, and its carbon graphite, with no barrier": [0, 0, 0, 0, 0, 0, 0], "C left in broken ligands by its first dose": [0, 0, 0, 0, 0, 0, 0], "at_400_°C_where_the_cycles_give_no_growth": {"left_on_each_nm2": {"Si*": 14}, "most_limiting_step": "Nb(CH3O)5* → Nb(CH3O)4* + CH3O*, in the dose and purge of Nb(CH3O)5. Its barrier on the bare face is 0.00 eV. Made ten times faster both ways, it raises the growth a few cycles later from 2.1e-05 to 3.8e-05, the most of 18 tried that pile up no residue. Over the last 20 of 200 more cycles the mean growth is 3.7e-05 with that haste, and 2.1e-05 without."}}, "rev-vdW-DF2, if every adsorbate crowds every other": {"50 to 100 °C": "no growth of NbSi2", "125 to 150 °C": "no growth of NbSi2, with solid Nb3I8 favoured", "175 °C": "no growth of NbSi2", "200 °C": "no growth of NbSi2, with solid SiO2 favoured", "225 to 400 °C": "etching, with solid SiO2 favoured", "425 °C": "etching, with solid SiO2 favoured; a dose converts or removes nearly all of the main solid within reach, so the amounts may depend on that assumed depth", "450 °C": "etching, with solid SiO2 favoured", "475 to 575 °C": "self-limited growth, with solid SiO2 favoured", "600 to 625 °C": "self-limited growth", "650 °C": "no growth of NbSi2, with solid SiO2 favoured"}, "rev-vdW-DF2, if a metal atom can join or leave the film with one halogen, as at a kink": {"50 °C": "no growth of NbSi2, with solid SiO2 favoured", "75 °C": "no growth of NbSi2, with solid SiC favoured", "100 to 650 °C": "no growth of NbSi2, with solid SiO2 favoured"}}, "one_simulated_cycle": {"about": "Cycle 100 of rev-vdW-DF2's simulation at 400 °C, on each nm². Only the largest amounts are given.", "doses": [{"dose": "Nb(CH3O)5", "gases_given_off_less_taken_up": {"SiI2(g)": 0.12}, "left_after_its_purge": {"O*": 15, "Si*": 10, "SiI*": 0.27}, "change_in_solids": {}}, {"dose": "SiH2I2", "gases_given_off_less_taken_up": {"SiH2I2(g)": -6000, "SiI2(g)": 6000, "H2(g)": 6000, "SiH3I(g)": 0.95, "HI(g)": 0.9, "I(g)": 0.097, "SiH4(g)": 0.035}, "left_after_its_purge": {"O*": 15, "Si*": 10, "SiI*": 0.51}, "change_in_solids": {}}]}, "simulated_window_up_to_400_°C": {"rev-vdW-DF2": "none", "r²SCAN+rVV10": "none", "optB88-vdW": "none", "RPBE": "none", "agreement": "No functional has one.", "rev-vdW-DF2, if every adsorbate crowds every other": "none", "rev-vdW-DF2, if a metal atom can join or leave the film with one halogen, as at a kink": "none"}}